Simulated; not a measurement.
{"molecule": "InClI", "what": "The cross section and rate for the ionisation of chloroiodoindium by electrons, with its polarisability, in the gas", "formula": "ClIIn", "about": "Each species is calculated as one molecule in vacuum, in its lowest form found. Molecules are chosen to fill series, and some have never been made.", "series": ["The ions of MClI, in the gas", "The ions of InIX, in the gas", "The ions of InClX, in the gas", "The ions of InClₙI, in the gas", "The ions of InCl₂₋ₙIₙ, in the gas", "The ions of InClIₙ, in the gas"], "method": {"structure": "The lowest form found of the neutral, a doublet, from starts that the learned potential OrbMol-v2 proposed. It was relaxed in ωB97X-D3(BJ), in PySCF.", "cross_section": "The binary-encounter-Bethe (BEB) model of Kim and Rudd (Phys. Rev. A 50, 3954), a formula with no fitted constant, on the binding and kinetic energies of Hartree–Fock orbitals from PySCF 2.15.1. Those are in def2-TZVP. The level with the largest share (95%) of the orbital that ωB97X-D3(BJ)'s ion lacks is moved to ωB97M-V's vertical ionisation energy, as is any that lies above that, and the others keep Hartree–Fock's energies, which are often too deep. The rates depend strongly on those levels, so they're rougher than the peak. It's the total over all the ions that a collision gives, but leaves out excitation followed by autoionisation. Orbitals of like energies are listed together. Atoms beyond Ne have that basis uncontracted, and SBKJC core potentials, after Huo and Kim (Chem. Phys. Lett. 319, 576). Ionisation from those cores is left out.", "on_G₀W₀'s_levels": "The same sum, on ωB97X-D3(BJ)'s orbitals in that basis, with their binding energies from PySCF's G₀W₀ (density-fitted, by analytic continuation), and with no level moved. Each estimates a band of the photoelectron spectrum, without spin–orbit coupling, though beyond about 20 eV a real band often breaks up into satellites. Levels that DFT puts deeper than 40 eV only keep DFT's energies, and are marked so. A level's make-up is Löwdin's, in the free atoms' orbitals. Each spin has levels of its own, which only roughly stand for the ion's multiplets.", "dipole_and_polarisability": "ωB97M-V without its VV10 term, in PySCF, with all electrons in x2c-TZVPPall and diffuse functions. The polarisability is the electronic part alone, from the dipole in small static fields."}, "checks_against_measurements": ["On 13 measured peak cross sections of main-group molecules (etchants, CO2 and halides of Si, Ga, Ge and Sn), BEB on Hartree–Fock's levels is off by a mean of 1.54 Å² (20.6%), and it misses the limits that were set beforehand (20% in values, 50% in their differences, and 85% of those with the right sign). Its mean signed error is -9.8%, and its largest is 3.71 Å². Its differences between related molecules are 38% off, and 10 of the 11 that are clearly not zero have the right sign. On those 13, BEB on G₀W₀'s levels is off by 22.7%, and misses the limits too. On 7 more (alcohols, oxides of nitrogen and C2H2), which are too few to judge, the two are off by 12.5% and 20.6%, or 16.1% and 19.5% with a rough value for SiMe4.", "The rates, and the cross sections away from the peak, aren't checked.", "On 240 measured photoelectron bands up to 20 eV, of 50 small closed-shell molecules with no metal (matched in order), G₀W₀ is off by a mean of 0.24 eV (1.6%) and at most 1.0 eV, which passes the limit of 3% that was set beforehand. On 58 measured first bands of closed shells, many with heavy atoms, G₀W₀ is off by a mean of 0.15 eV (1.3%) and at most 0.5 eV, which passes the limit of 3% that was set beforehand. Radicals' aren't checked.", "On 16 measured polarisabilities (of hydrides, halides, three metallocenes and OsO4), ωB97M-V is off by a mean of 0.31 Å³ (3.6%), which passes the limit of 6% that was set beforehand, as do its trends. It had no case like this one, so this counts as unchecked."], "vertical_ionisation_energy_eV": {"ωB97M-V": 8.55, "PBE0-D3(BJ)": 8.54, "r²SCAN-D4": 8.59, "B2GP-PLYP-D3(BJ)": 8.51, "CCSD(T)": 8.48}, "Hartree–Fock_orbitals_[binding_eV,kinetic_eV,electrons]": [[9.0, 19.3, 1, "moved to the ionisation energy"], [10.5, 13.3, 4], [11.5, 19.2, 1], [12.4, 22.1, 4], [12.7, 20.0, 1], [14.2, 20.6, 1], [15.2, 19.9, 1], [23.9, 13.4, 1], [24.4, 13.9, 1], [27.9, 50.0, 1], [28.2, 56.0, 1], [29.5, 122.0, 8], [30.2, 83.9, 2], [99.0, 89.6, 6], [146.2, 59.7, 2]], "BEB_cross_section_Å²": {"10 eV": 0.188, "12 eV": 1.03, "15 eV": 3.18, "20 eV": 6.28, "30 eV": 9.64, "50 eV": 12.0, "70 eV": 12.1, "100 eV": 11.4, "200 eV": 8.75, "500 eV": 5.09, "1000 eV": 3.09}, "its_peak": {"eV": 62, "Å²": 12.2}, "BEB_rate_coefficient_for_Maxwellian_electrons_m³_per_s": {"kT = 2 eV": {"value": 5.5e-16, "with_the_methods'_highest_and_lowest_ionisation_energies": [5.5e-16, 5.7e-16]}, "kT = 3 eV": {"value": 4e-15, "with_the_methods'_highest_and_lowest_ionisation_energies": [4e-15, 4.1e-15]}, "kT = 5 eV": {"value": 2.3e-14, "with_the_methods'_highest_and_lowest_ionisation_energies": [2.3e-14, 2.3e-14]}, "kT = 10 eV": {"value": 1e-13, "with_the_methods'_highest_and_lowest_ionisation_energies": [1e-13, 1e-13]}}, "on_G₀W₀'s_levels": {"G₀W₀_levels_[binding_eV,kinetic_eV,electrons,make-up]": [[8.7, 21.1, 1, "35% In 5s, 29% I 5p"], [10.1, 14.0, 4, "92% I 5p"], [11.2, 21.4, 1, "50% Cl 3p, 37% I 5p"], [11.6, 22.2, 4, "86% Cl 3p"], [12.0, 20.6, 1, "47% Cl 3p, 41% I 5p"], [13.7, 20.3, 1, "42% Cl 3p, 33% In 5s"], [14.3, 19.9, 1, "41% In 5s, 36% Cl 3p"], [21.0, 17.8, 2, "82% I 5s"], [24.0, 70.9, 2, "48% In 4d, 44% Cl 3s"], [25.7, 119.5, 8, "99% In 4d"], [25.8, 64.1, 2, "50% In 4d, 44% Cl 3s"], [86.5, 89.9, 6, "100% In 4p", "DFT's"], [129.6, 60.5, 2, "100% In 4s", "DFT's"]], "BEB_cross_section_Å²": {"10 eV": 0.155, "12 eV": 1.27, "15 eV": 3.73, "20 eV": 6.98, "30 eV": 10.7, "50 eV": 13.2, "70 eV": 13.3, "100 eV": 12.5, "200 eV": 9.56, "500 eV": 5.55, "1000 eV": 3.37}, "its_peak": {"eV": 61, "Å²": 13.4}, "BEB_rate_coefficient_for_Maxwellian_electrons_m³_per_s": {"kT = 2 eV": 6.5e-16, "kT = 3 eV": 4.6e-15, "kT = 5 eV": 2.6e-14, "kT = 10 eV": 1.1e-13}, "agreement": "Its first level, at 8.70 eV, is 1% above ωB97M-V's vertical ionisation energy without its spin–orbit shift. Its peak is 10% above that on Hartree–Fock's levels, and its rate at kT = 3 eV is 15% above theirs."}, "in_ωB97M-V": {"dipole_moment_D": 2.31, "mean_polarisability_Å³": 14.1}, "atoms_in_ωB97X-D3(BJ)_Å": "In 0.000 0.000 0.000; Cl -2.189 -0.573 0.604; I 1.348 -1.617 -1.602", "run_times": ["ωB97X-D3(BJ) relaxations of a neutral species, with its vibrations, and its single points in four functionals and with spin–orbit coupling, and its ions at that structure, its Hartree–Fock orbitals and its dipole in small fields, in PySCF (3 atoms): 358 s on 4 vCPUs (AMD EPYC).", "ωB97X-D3(BJ) single points of a neutral and its cation, with the neutral's Hartree–Fock orbitals and G0W0 levels, in PySCF (3 atoms): 39 s on 4 vCPUs (AMD EPYC)."]}